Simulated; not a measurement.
{"formula": "Cs3ZnF5", "space_group": "I4/mcm", "property": "relaxed structure and formation energy", "method": {"name": "r²SCAN", "program": "dft", "known_error": "On oxides and halides in our tests, it missed measured formation enthalpies by 0.07 eV per atom and volumes by 1% on average. Its competing phases and elements may have used any of our builds. Put on one zero, their energies agreed within 0.13 meV per atom in nine of ten, but about one magnetic run in fifty ended in another state."}, "notes": ["A learned potential took the relaxation's first steps, and DFT finished it. No distortion of lower symmetry was looked for, except any that an order of spins or orbitals brings, so the crystal may be unstable against one.", "The hull is built from a list of measured and predicted phases of these elements, in the same method. Most of those were relaxed by a learned potential and then loosely by DFT, which in a few left the potential's cell as it was.", "A label such as Cs1 counts that element's sites, in the structure's order.", "The formation energy is relative to bcc Cs, hcp Zn and F₂ molecules.", "Our list of phases has no other structure of this formula, so none was compared.", "The gap of a halide in r²SCAN is typically 25 to 35% too narrow, by our tests."], "structure": {"cell": {"a": 7.97, "c": 12.597}, "sites": [["Cs", "4a", 0, 0, 0.25], ["Cs", "8h", 0.1761, 0.6761, 0], ["Zn", "4b", 0, 0.5, 0.25], ["F", "4c", 0, 0, 0], ["F", "16l", 0.1344, 0.6344, 0.3404]], "relaxed_in": "r²SCAN", "before_relaxation": {"source": "a calculated one from the Alexandria database", "space_group": "I4/mcm", "cell": {"a": 8.114, "c": 12.925}, "sites": [["Cs", "4a", 0, 0, 0.25], ["Cs", "8h", 0.1793, 0.6793, 0], ["Zn", "4b", 0, 0.5, 0.25], ["F", "4c", 0, 0, 0], ["F", "16l", 0.1333, 0.6333, 0.3412]]}}, "values": {"formation_energy_eV_per_atom": -2.826, "energy_above_hull_meV_per_atom": 16, "cohesive_energy_eV_per_atom": 3.71, "band_gap_eV": 5.19, "gap_is_direct": true, "least_direct_gap_eV": 5.19, "density_g_per_cm3": 4.64, "volume_Å3_per_atom": 22.23, "magnetic_order": "none", "dimensions_of_bonding": 3, "is_polar": false, "nearest_neighbours_Å": {"Zn–F": 1.89, "Cs–F": 2.93}, "neighbours": {"Cs1": "10 F (2 at 3.15 and 8 at 3.31 Å)", "Cs2": "8 F (2 at 2.93, 2 at 2.94 and 4 at 3.21 Å)", "Zn": "4 F at 1.89 Å [ZnF₄ tetrahedron]", "F1": "6 Cs (4 at 2.94 and 2 at 3.15 Å)", "F2": "1 Zn at 1.89 Å and 5 Cs (1 at 2.93, 2 at 3.21 and 2 at 3.31 Å)"}, "shortest_distances_of_other_pairs_Å": {"Cs–Zn": 3.72, "Cs–Cs": 3.97}, "lowest_mixture_of_other_formulas": [{"formula": "Cs2ZnF4", "space_group": "I4/mmm", "share_of_atoms": 0.778, "formation_energy_eV_per_atom": -2.839, "structure_is_by_analogy": true}, {"formula": "CsF", "space_group": "Fm-3m", "share_of_atoms": 0.222, "formation_energy_eV_per_atom": -2.856, "structure_is_from": "the Materials Project"}], "energy_above_that_mixture_meV_per_atom": 16}, "notes_on_the_results": {"notes": ["The relaxed crystal is itself among the listed phases, one from Alexandria.", "No moments survive from a start with parallel spins.", "The band gap is direct, at Γ."]}, "run_times": {"relaxation_and_ground_state": ["The learned potential PET-MAD, first guess at the structure, which DFT may not use (18 atoms): 28 s on 4 vCPUs (AMD EPYC).", "r²SCAN single point, 2 runs (18 atoms): 17 s (3×3×3 k-mesh, spin-polarised) and 23 s (5×5×5 k-mesh) on 4 vCPUs (Intel Xeon).", "r²SCAN relaxation (18 atoms, 3×3×3 k-mesh, 4 steps): 19 s on 4 vCPUs (Intel Xeon).", "r²SCAN single point with band energies, 6 runs (18 atoms, 3×3×3 k-mesh): from 14 s (bands at 6 k-points) to 20 s (bands at 21 k-points) on 4 vCPUs (Intel Xeon), summing to 95 s.", "Together these used 12 vCPU-minutes."]}}